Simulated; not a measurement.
{"formula": "Rb2AgBaCl5", "space_group": "Cmc2_1", "property": "effective masses", "method": {"name": "r²SCAN+rVV10 without spin–orbit coupling or phonons, as the bare bands' conductivity masses, averaged over each edge's carriers at 300 K", "program": "The DFT code and BoltzTraP2 26.3.1", "known_error": "We have no test on bands as narrow as its holes', whose masses depend strongly on the functional, and whose real carriers often hop as small polarons, while in our tests the electrons' masses of 12 semiconductors were 8% off HSE06's."}, "notes": ["A carrier's mass is the harmonic mean over directions.", "The distance to the next band is the least at one k-point, among the states within 0.1 eV of the edge.", "Values are capped at 50 mₑ. A heavier mass is only rough, and the interpolation's noise can make it far too light.", "The remaining notes are on the crystal's structure and ground state.", "r²SCAN+rVV10 puts Cu's and Ag's filled d levels too high, so such a compound's gap is typically 1 to 2 eV too narrow, and can close."], "structure": {"cell": {"a": 4.522, "b": 18.629, "c": 13.084}, "sites": [["Rb", "4a", 0, 0.1141, 0], ["Rb", "4a", 0, 0.1167, 0.3808], ["Ag", "4a", 0, 0.4903, 0.2119], ["Ba", "4a", 0, 0.2007, 0.6871], ["Cl", "4a", 0, 0.0413, 0.6309], ["Cl", "4a", 0, 0.296, 0.0313], ["Cl", "4a", 0, 0.2983, 0.3418], ["Cl", "4a", 0, 0.3634, 0.6863], ["Cl", "4a", 0, 0.4932, 0.4048]], "relaxed_in": "r²SCAN+rVV10", "starting_structure": "a calculated one from the Alexandria database"}, "values": {"electron_mass_mₑ": 0.48, "electron_masses_by_direction_mₑ": {"along a": 0.38, "along c": 0.49, "along b": 0.61}, "electron_density_of_states_mass_mₑ": 0.47, "effective_density_of_conduction_states_at_300_K_per_cm3": 8.2e+18, "conduction_bottom_at": "Γ", "distance_to_the_next_conduction_band_eV": 0.59, "hole_mass_mₑ": 4.5, "hole_masses_by_direction_mₑ": {"along a": 1.8, "along c": 9.1, "along b": "over 50"}, "hole_density_of_states_mass_mₑ": 7.7, "effective_density_of_valence_states_at_300_K_per_cm3": 5.4e+20, "valence_top_at": "Γ", "distance_to_the_next_valence_band_eV": 0.0}, "ground_state": {"method": "r²SCAN+rVV10", "program": "dft", "energy_above_hull_meV_per_atom": 46, "magnetic_order": "none"}, "notes_on_the_results": {"notes": ["Holes, whose edge lies at Γ: 1.82 mₑ along a, 9.11 along c and 760 along b, with a harmonic mean of 4.53. Their density-of-states mass, with all bands and valleys, is 7.72 mₑ. At the edge's own wavevector, the next band lies 0.03 eV lower. Among the states within 0.1 eV of the edge, that vertical distance falls to zero."]}, "run_times": {"this_property": ["r²SCAN+rVV10 single point with band energies, 5 runs (18 atoms, 20 k-points): from 12 s (bands at 28 k-points) to 76 s (bands at 246 k-points) on 16 vCPUs (Intel Xeon), summing to 4.6 min.", "r²SCAN+rVV10 single point with band energies (18 atoms, 20 k-points, bands at 9 k-points): 38 s on 4 vCPUs (Intel Xeon).", "BoltzTraP2, band interpolation and Boltzmann transport (18 atoms, 8 bands, 420 irreducible k-points): 9 s on 4 vCPUs (AMD EPYC).", "Together these used 77 vCPU-minutes."]}}